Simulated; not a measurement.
{"formula": "Ca3Ge4", "space_group": "P6_3/m", "property": "point defect", "of": {"defect": "Sb on Ge's site", "site": ["Ge", "12i", 0.0897, 0.3462, 0.1049]}, "method": {"name": "HSE06 supercell at one k-point, with the atoms held where r²SCAN left them after a search in PBEsol, and corrected for its size", "program": "VASP 6.6.1, with our DFT code for the band gap and the permittivities, and pydefect 0.10.1 for the correction"}, "notes": ["Only the nearest neighbours are listed, so longer bonds may be left out.", "A shallow level's depth isn't the hybrid's own, since the model takes its mass and permittivity from the study in r²SCAN."], "caution": "Some of these results are doubtful; see the notes after them.", "structure": {"cell": {"a": 8.711, "c": 15.166}, "sites": [["Ca", "2a", 0, 0, 0.25], ["Ca", "2b", 0, 0, 0], ["Ca", "2c", "1/3", "2/3", 0.25], ["Ca", "12i", 0.0914, 0.4252, 0.5997], ["Ge", "2d", "2/3", "1/3", 0.25], ["Ge", "4f", "1/3", "2/3", 0.0526], ["Ge", "6h", 0.3697, 0.0563, 0.25], ["Ge", "12i", 0.0897, 0.3462, 0.1049]], "relaxed_in": "r²SCAN", "starting_structure": "a calculated one from the Materials Project"}, "values": {"host_band_gap_eV": 0.7, "stable_charges": [1, 0], "transition_levels": [{"charges": "+1/0", "above_valence_band_eV": 0.68, "below_conduction_band_eV": 0.01, "kind": "shallow donor"}]}, "ground_state": {"method": "r²SCAN", "program": "our DFT code", "energy_above_hull_meV_per_atom": 13, "magnetic_order": "none"}, "notes_on_the_results": {"notes": ["Charges from +1 to −1 were calculated, in a supercell of 126 atoms whose images lie 15.1 Å apart. There, at one mean-value k-point, away from Γ, VASP relaxed twelve defect structures with PBEsol, and then, with r²SCAN, the best at each charge that the defect held. A relaxation stops, often at its first step in the second functional, once it is predicted to gain under 4 meV more in the first or 8 meV in the second, and that gain is counted. One that runs out of steps may have up to 50 meV left. The size correction (after Kumagai and Oba) uses a static permittivity of 26 to 30 by axis, from our DFT code's perturbation theory with r²SCAN. That functional gives this crystal a direct gap of only 0.53 eV, so the permittivity is a rough one, from a coarse k-mesh that avoids the points of high symmetry. Of three sites it is on the one that is lowest at a charge of +1, by 0.43 and 0.55 eV in PBEsol. Its other charges were started only there, and on another site its levels may differ. Of the four sites that Ge has, only three were calculated.", "VASP then ran HSE06 on two of the defect's structures and on the perfect cell, with the atoms held. Those are the states that were stable in r²SCAN or might become so, and the hybrid hasn't tested any other charge. The valence-band top is the perfect cell's highest level, moved by r²SCAN's step from its k-point to the true top, and the gap of 0.7 eV is HSE06's by our DFT code.", "As the Fermi level rises through the gap, the defect's charge goes from +1 to 0. (+1/0) is shallow: no deeper state of its electron was found, and a hydrogen-like model with a calculated band mass of 0.82 free-electron masses binds it by roughly 0.015 eV. No negative state was found to be stable in the gap.", "Counting from the valence-band top, the study from r²SCAN's energies, in the same gap, has (+1/0) shallow, about 0.015 eV from the conduction-band bottom by a hydrogen-like model.", "At a charge of +1, it has 2 Ge at 2.66 to 2.83 Å and 3 Ca at 3.05 to 3.22 Å, where Ge had 2 Ge at 2.49 to 2.65 Å and 3 Ca at 2.98 to 3.14 Å.", "In HSE06 some of the charge is in a band at a charge of 0, so that state is left out.", "At a charge of −1 the extra electrons spread widely from each of the search's usual starting structures that settled in PBEsol, whose conduction band lies too low. So four distorted starting structures were relaxed again at a k-point where that band lies 0.17 eV higher. None gave a settled structure with those electrons localised in the gap. A DX centre isn't ruled out.", "These further numbers aren't settled. A state at a charge of 0 isn't counted, since some of the charge is in a band. If it is counted, then by HSE06's own states, at +1 and 0, (+1/0) lies 0.11 eV below the conduction-band bottom. The energy of so spread an electron depends on the cell. At its one k-point, the perfect crystal's lowest empty level lies 0.07 eV above the conduction-band bottom, and the electron gains up to 0.04 eV by exchange with itself.", "The remaining notes are on the crystal's structure and ground state.", "Learned potentials relaxed some other structures of this formula and put them higher, and DFT didn't calculate them, so one may still be lower.", "In r²SCAN, a gap as narrow as this crystal's is often half the real one, or less."], "on_the_method": {"known_error": "Twenty donors' levels were 0.13 eV from measured ones on average, but the eight deeper than 0.1 eV were 0.3 off and the worst 1.2."}}, "run_times": {"this_property": ["Our DFT code, r²SCAN single point (42 atoms, 18 k-points): 36 s on 4 vCPUs (Intel Xeon).", "Our DFT code, HSE06 single point with band energies (42 atoms, 2×2×2 k-mesh, bands at 3 k-points): 6.2 min on 32 vCPUs (Intel Xeon).", "Our DFT code, r²SCAN single point with band energies (42 atoms, 32 k-points, bands at 4 k-points): 17 s on 16 vCPUs (AMD EPYC).", "Our DFT code, r²SCAN DFPT permittivity and Born charges with their ground state (42 atoms, 18 k-points): 22 min on 16 vCPUs (AMD EPYC).", "Our DFT code, r²SCAN DFPT Γ-point phonons with their ground state (42 atoms, 18 k-points): 5.1 h on 16 vCPUs (AMD EPYC).", "pydefect, finite-size charge corrections, 12 runs: 2 to 4 s each on 4 vCPUs, summing to 32 s.", "Its runs, timed or not, include those on the perfect crystal, and the semilocal search for the defect's structures."]}}